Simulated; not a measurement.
{"material": "amorphous Ge₁₁Te₇₁Se₁₈", "nominal_atomic_percent": {"Ge": 11.0, "Se": 18.0, "Te": 71.0}, "how_its_cells_were_made": "A learned potential (a NEP) cooled 6 melts of about 100 atoms (starting temperature 1200 K) at 0.7 K/ps, under 0.3 GPa, and another, PET-MAD, annealed them. VASP, in r²SCAN+rVV10 without spin, then relaxed each glass's atoms and volume at 0 K. The melts were cooled under a load, which was chosen to bring six trial glasses near their measured densities. So fast a quench leaves more disorder than a real glass has, and the composition may really crystallise or unmix.", "cell": "Number 6 of 6. One cell's values scatter about the glass's.", "atoms_in_the_cell": {"Ge": 11, "Se": 18, "Te": 71}, "structure": {"method": "A learned potential's quench, last relaxed in r²SCAN+rVV10 by our DFT code.", "cubic_cell_side_angstrom": 15.146, "positions_angstrom": {"Ge": [[11.95, 10.21, 5.37], [0.1, 0.49, 11.51], [14.84, 11.5, 7.06], [0.2, 8.39, 4.96], [9.81, 2.52, 6.72], [9.97, 8.77, 5.46], [10.71, 6.49, 2.48], [2.87, 9.65, 2.53], [7.75, 4.04, 1.5], [9.27, 4.88, 8.66], [9.81, 11.41, 2.88]], "Se": [[7.05, 1.83, 1.08], [11.33, 4.15, 7.63], [4.91, 9.17, 1.35], [1.82, 7.64, 3.37], [3.81, 1.91, 0.3], [1.33, 9.84, 6.46], [14.29, 6.54, 5.99], [8.14, 2.77, 8.47], [10.55, 0.35, 6.32], [10.47, 6.58, 4.92], [8.17, 2.81, 12.87], [7.83, 6.28, 7.4], [11.38, 12.31, 4.44], [13.45, 9.22, 3.76], [8.54, 3.47, 4.92], [8.37, 9.86, 4.05], [12.79, 10.36, 7.56], [11.06, 10.23, 1.18]], "Te": [[3.62, 5.55, 9.39], [1.44, 2.38, 1.06], [4.38, 7.02, 0.09], [6.31, 14.34, 13.7], [8.68, 13.37, 1.66], [0.67, 12.47, 9.29], [6.25, 5.7, 2.87], [12.48, 4.14, 0.15], [5.0, 9.74, 11.72], [3.33, 9.77, 9.37], [1.15, 14.15, 1.98], [14.45, 8.69, 0.23], [14.19, 1.12, 3.2], [4.52, 3.72, 13.72], [8.82, 12.05, 7.17], [2.76, 7.8, 13.11], [8.24, 7.43, 1.5], [4.35, 4.02, 6.45], [1.11, 2.83, 6.54], [10.05, 3.72, 2.79], [13.13, 13.62, 0.1], [3.72, 13.8, 10.37], [13.15, 3.46, 4.43], [8.95, 8.53, 7.91], [13.93, 1.37, 7.07], [2.11, 4.27, 2.99], [13.1, 1.25, 9.8], [8.26, 5.48, 14.57], [9.98, 11.55, 14.36], [2.27, 13.93, 12.79], [4.52, 7.75, 7.97], [5.12, 13.54, 7.25], [0.54, 5.9, 8.03], [15.06, 11.91, 3.09], [13.62, 12.95, 10.86], [0.71, 6.42, 14.48], [13.81, 6.78, 12.11], [14.16, 0.81, 14.0], [9.14, 1.28, 14.74], [13.49, 4.02, 10.71], [5.18, 14.85, 3.18], [11.83, 15.03, 2.07], [4.59, 3.23, 3.73], [3.36, 2.54, 11.5], [9.69, 5.99, 10.99], [1.39, 10.55, 0.49], [5.71, 0.44, 11.2], [5.82, 12.1, 3.09], [8.19, 9.5, 13.16], [11.2, 0.37, 12.37], [10.21, 11.49, 9.63], [4.85, 1.64, 7.82], [6.28, 11.1, 7.9], [14.54, 13.45, 5.41], [4.27, 12.5, 14.12], [13.94, 5.14, 2.33], [9.15, 15.06, 10.51], [8.38, 12.53, 11.45], [12.26, 7.41, 9.8], [10.65, 3.28, 11.96], [0.55, 3.18, 12.3], [7.86, 14.64, 6.57], [6.93, 7.91, 10.91], [3.75, 11.08, 4.54], [2.15, 1.01, 8.42], [11.4, 9.86, 12.51], [5.87, 5.3, 11.13], [15.07, 8.13, 9.57], [11.9, 6.68, 14.33], [2.71, 14.75, 4.23], [14.02, 10.93, 12.8]]}}, "density": {"method": "The volume that VASP's r²SCAN+rVV10 gave after the learned potential's quench.", "known_error": "It was about 4% under the measured density in 32 chalcogenide glasses and films.", "g_per_cm3": 5.39}, "thermal_conductivity": {"method": "Calculated by the harmonic theory of Allen and Feldman, in r²SCAN+rVV10 without spin, by our plane-wave PAW DFT code. That relaxed the cell's atoms again at its volume, to 0.003 eV/Å, and found its force constants by perturbation theory, at 300 eV and Γ. They were interpolated to 4×4×4 wavevectors, with the long-ranged forces of the Born charges. A mode's diffusivity sums its couplings to the others by the heat flux, and we gave that sum's delta function a Gaussian's standard deviation of 0.28 meV, which is four spacings of the lower half of the modes. The modes have Bose–Einstein statistics, and the structure is frozen at every temperature. Anharmonicity, the long free paths of sound waves, any electrons' heat and a film's interfaces are left out.", "known_error": "It usually reads low, and it failed its check on changes. For about 35 chalcogenide glasses and films at room temperature, it gave a median of about 0.75 of the measured value, and 0.6 to 1.15 for eight in ten. Most bulk selenides read about 0.7, as did Ge₂Sb₂Te₅, the best-measured film, while one laboratory's films and two Te-rich glasses mostly read high. It followed the changes among bulk Ge–Ga–Se glasses, but among like tellurides it did worse than assuming none. Other temperatures are unchecked, and many such glasses soften or crystallise below 600 K.", "at_300_k_w_per_m_k": 0.124, "along_x_y_and_z_at_300_k_w_per_m_k": [0.124, 0.123, 0.124], "by_temperature_w_per_m_k": {"100 K": 0.117, "150 K": 0.121, "200 K": 0.123, "250 K": 0.123, "300 K": 0.124, "400 K": 0.124, "500 K": 0.124, "600 K": 0.125}}, "dielectric_response": {"method": "Perturbation theory in r²SCAN+rVV10 by our DFT code, on one shifted k-point, with the ions' part from the harmonic modes at Γ. One soft mode can dominate that part in a cell.", "known_error": "These weren't checked against measurements, and defect levels in a quenched cell's gap can inflate them. In 99 chalcogenide cells the electronic constant was a median 6% above that of a method in VASP, and the static one 9%. In this cell, the program warned that the k-points may be too few for this response.", "electronic_dielectric_constant": 16.1, "static_dielectric_constant": 32.8, "mean_born_charges_e": {"Ge": 2.49, "Se": -1.77, "Te": 0.06}}, "run_times": ["r²SCAN+rVV10 relaxation, perturbation theory with a field and Allen–Feldman sums in our DFT code (100 atoms): 3,229 s on 16 vCPUs (AMD EPYC)."]}